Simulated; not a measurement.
{"formula": "Hf3Zr2Sn2", "space_group": "C2/m", "property": "relaxed structure and formation energy", "method": {"name": "r²SCAN", "program": "dft", "known_error": "On alloys and other crystals with few anions or none in our tests, it missed measured formation enthalpies by 0.05 eV per atom and volumes by 1.5% on average. Its competing phases and elements may have used any of our builds. Put on one zero, their energies agreed within 0.13 meV per atom in nine of ten, but about one magnetic run in fifty ended in another state."}, "notes": ["A learned potential took the relaxation's first steps, and DFT finished it. No distortion of lower symmetry was looked for, except any that an order of spins or orbitals brings, so the crystal may be unstable against one.", "The values with spin–orbit coupling rest on a further run, with no atom moved. All the others leave it out.", "The hull is built from a list of measured and predicted phases of these elements, in the same method. Most of those were relaxed by a learned potential and then loosely by DFT, which in a few left the potential's cell as it was.", "In our tests the cohesive energies of 22 transition metals missed by 0.4 eV per atom on average, and a compound carries its elements' errors in proportion.", "The states at the Fermi level are averaged over about 0.1 eV.", "A label such as Hf1 counts that element's sites, in the structure's order.", "The formation energy is relative to hcp Hf, ω-Zr (lower in r²SCAN than its usual form) and grey Sn.", "Our list of phases has no other structure of this formula, so none was compared.", "r²SCAN puts grey tin, the reference for Sn, about 0.1 eV per atom too far below white tin, the metal (against the real difference in Mehl et al., arXiv:2010.07168). So a metal's formation energy can be about 0.1 eV too high for each Sn atom, as our fit to measured intermetallics also finds, with a wide scatter. That changes its energy above the hull only where elemental Sn is a competing phase."], "structure": {"cell": {"a": 10.434, "b": 4.06, "c": 7.345, "beta": 95.48}, "sites": [["Hf", "2a", 0, 0, 0], ["Hf", "4i", 0.2865, 0, 0.8623], ["Zr", "4i", 0.1389, 0, 0.427], ["Sn", "4i", 0.4217, 0, 0.2724]], "relaxed_in": "r²SCAN", "before_relaxation": {"source": "a calculated one from the Alexandria database", "space_group": "C2/m", "cell": {"a": 10.441, "b": 4.072, "c": 7.368, "beta": 95.45}, "sites": [["Hf", "2a", 0, 0, 0], ["Hf", "4i", 0.2872, 0, 0.8629], ["Zr", "4i", 0.1394, 0, 0.426], ["Sn", "4i", 0.4217, 0, 0.2741]]}}, "values": {"formation_energy_eV_per_atom": -0.335, "energy_above_hull_meV_per_atom": 94, "cohesive_energy_eV_per_atom": 5.62, "band_gap_eV": 0.0, "states_at_fermi_level_per_eV_per_atom": 0.72, "unenhanced_sommerfeld_coefficient_mJ_per_K2_per_mol_of_atoms": 1.71, "density_g_per_cm3": 10.24, "volume_Å3_per_atom": 22.13, "magnetic_order": "none", "formation_energy_with_spin_orbit_eV_per_atom": -0.337, "band_gap_with_spin_orbit_eV": 0.0, "states_at_fermi_level_with_spin_orbit_per_eV_per_atom": 0.73, "dimensions_of_bonding": 3, "is_polar": false, "nearest_neighbours_Å": {"Hf–Hf": 3.01, "Hf–Sn": 3.02, "Hf–Zr": 3.09}, "neighbours": {"Hf1": "4 Sn at 3.02 Å, 6 Hf (4 at 3.11 and 2 at 3.25 Å) and 2 Zr at 3.33 Å [cuboctahedron]", "Hf2": "5 Hf (2 at 3.01, 2 at 3.11 and 1 at 3.25 Å), 4 Sn (2 at 3.07, 1 at 3.20 and 1 at 3.29 Å) and 3 Zr (2 at 3.09 and 1 at 3.41 Å) [cuboctahedron]", "Zr": "4 Hf (2 at 3.09, 1 at 3.33 and 1 at 3.41 Å), 5 Sn (2 at 3.11, 2 at 3.17 and 1 at 3.26 Å) and 3 Zr at 3.19 Å [cuboctahedron]", "Sn": "6 Hf at 3.02 to 3.29 Å, 5 Zr (2 at 3.11, 2 at 3.17 and 1 at 3.26 Å) and 1 Sn at 3.58 Å"}, "lowest_mixture_of_other_formulas": [{"formula": "Hf5Zr5Sn6", "space_group": "Amm2", "share_of_atoms": 0.61, "formation_energy_eV_per_atom": -0.545, "structure_is_from": "Alexandria"}, {"formula": "Hf", "share_of_atoms": 0.238}, {"formula": "Zr5Sn3", "space_group": "P6_3/mcm", "share_of_atoms": 0.152, "formation_energy_eV_per_atom": -0.633, "structure_is_from": "the Materials Project"}], "energy_above_that_mixture_meV_per_atom": 94}, "notes_on_the_results": {"notes": ["No lower state came from starting with parallel or opposed spins."]}, "run_times": {"relaxation_and_ground_state": ["The learned potential PET-MAD, first guess at the structure, which DFT may not use (7 atoms): 13 s on 4 vCPUs (AMD EPYC).", "r²SCAN single point, 10 runs (7 atoms): from 18 s (240 k-points, light settings) to 56 s (225 k-points, spin-polarised, light settings) on 4 vCPUs (Intel Xeon), summing to 5.0 min.", "r²SCAN single point, 4 runs: from 12 s (7 atoms, 576 k-points) to 28 s (14 atoms, 120 k-points, spin-polarised, light settings) on 16 vCPUs, summing to 70 s.", "r²SCAN relaxation (7 atoms, 240 k-points, 6 steps): 15 s on 16 vCPUs (AMD EPYC).", "r²SCAN single point with band energies (7 atoms, 300 k-points, bands at 424 k-points): 9 s on 16 vCPUs (AMD EPYC).", "r²SCAN single point with density of states (7 atoms, 144 k-points, 1,152-point k-mesh for the density of states): 9 s on 16 vCPUs (AMD EPYC).", "r²SCAN+SOC single point with density of states (7 atoms, 144 k-points, 1,152-point k-mesh for the density of states): 29 s on 16 vCPUs (AMD EPYC).", "Together these used 56 vCPU-minutes."]}}